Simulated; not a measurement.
{"formula": "Ta3Nb6W", "space_group": "P2_1/m", "property": "relaxed structure and formation energy", "method": {"name": "r²SCAN", "program": "dft", "known_error": "On alloys and other crystals with few anions or none in our tests, it missed measured formation enthalpies by 0.05 eV per atom and volumes by 1.5% on average. Its competing phases and elements may have used any of our builds. Put on one zero, their energies agreed within 0.13 meV per atom in nine of ten, but about one magnetic run in fifty ended in another state."}, "notes": ["A learned potential took the relaxation's first steps, and DFT finished it. No distortion of lower symmetry was looked for, except any that an order of spins or orbitals brings, so the crystal may be unstable against one.", "The values with spin–orbit coupling rest on a further run, with no atom moved. All the others leave it out.", "The hull is built from a list of measured and predicted phases of these elements, in the same method. Most of those were relaxed by a learned potential and then loosely by DFT, which in a few left the potential's cell as it was.", "In our tests the cohesive energies of 22 transition metals missed by 0.4 eV per atom on average, and a compound carries its elements' errors in proportion.", "The states at the Fermi level are averaged over about 0.1 eV.", "A label such as Ta1 counts that element's sites, in the structure's order.", "The formation energy is relative to bcc Ta, bcc Nb and bcc W.", "Our list of phases has no other structure of this formula, so none was compared."], "values": {"formation_energy_eV_per_atom": -0.006, "energy_above_hull_meV_per_atom": 20, "cohesive_energy_eV_per_atom": 7.05, "band_gap_eV": 0.0, "states_at_fermi_level_per_eV_per_atom": 1.17, "unenhanced_sommerfeld_coefficient_mJ_per_K2_per_mol_of_atoms": 2.76, "density_g_per_cm3": 11.99, "volume_Å3_per_atom": 17.78, "magnetic_order": "none", "formation_energy_with_spin_orbit_eV_per_atom": -0.003, "band_gap_with_spin_orbit_eV": 0.0, "states_at_fermi_level_with_spin_orbit_per_eV_per_atom": 1.18, "dimensions_of_bonding": 3, "is_polar": false, "nearest_neighbours_Å": {"Nb–W": 2.78, "Nb–Nb": 2.81, "Ta–Nb": 2.83}, "neighbours": {"Ta1": "9 Nb (8 at 2.83 to 2.89 and 1 at 3.31 Å), 4 Ta at 3.28 Å and 1 W at 3.30 Å", "Ta2": "11 Nb (8 at 2.83 to 2.91 and 3 at 3.29 to 3.30 Å) and 3 Ta (2 at 3.26 and 1 at 3.27 Å)", "Ta3": "8 Nb at 2.84 to 2.89 Å, 5 Ta (2 at 3.26, 1 at 3.27 and 2 at 3.28 Å) and 1 W at 3.32 Å", "Nb1": "1 W at 2.79 Å, 5 Ta at 2.83 to 2.91 Å and 8 Nb (2 at 2.84 and 6 at 3.23 to 3.38 Å)", "Nb2 and Nb5": "3 W at 2.78 to 2.82 Å, 4 Ta at 2.85 to 2.89 Å and 7 Nb at 2.86 to 3.38 Å", "Nb3": "1 W at 2.80 Å, 9 Nb (3 at 2.82 to 2.87 and 6 at 3.23 to 3.34 Å) and 4 Ta (1 at 2.85, 2 at 2.87 and 1 at 2.90 Å)", "Nb4": "8 Nb at 2.81 to 2.87 Å, 4 Ta (1 at 3.29, 2 at 3.30 and 1 at 3.31 Å) and 2 W at 3.31 Å", "Nb6": "7 Nb (1 at 2.81 and 6 at 3.30 to 3.37 Å) and 7 Ta (1 at 2.83, 5 at 2.84 and 1 at 2.86 Å)", "W": "10 Nb (8 at 2.78 to 2.82 and 2 at 3.31 Å), 2 W at 3.27 Å and 2 Ta at 3.30 and 3.32 Å"}, "lowest_mixture_of_other_formulas": [{"formula": "Nb", "share_of_atoms": 0.6}, {"formula": "Ta3W", "space_group": "Immm", "share_of_atoms": 0.4, "formation_energy_eV_per_atom": -0.064, "structure_is_from": "Alexandria"}], "energy_above_that_mixture_meV_per_atom": 20}, "structure": {"cell": {"a": 8.058, "b": 4.642, "c": 9.867, "beta": 105.5}, "sites": [["Ta", "2e", 0.0495, 0.25, 0.4001], ["Ta", "2e", 0.2474, 0.25, 0.0039], ["Ta", "2e", 0.8532, 0.25, 0.8004], ["Nb", "2e", 0.1562, 0.25, 0.6979], ["Nb", "2e", 0.3554, 0.25, 0.3065], ["Nb", "2e", 0.5475, 0.25, 0.8942], ["Nb", "2e", 0.6494, 0.25, 0.1966], ["Nb", "2e", 0.7429, 0.25, 0.4988], ["Nb", "2e", 0.9479, 0.25, 0.1014], ["W", "2e", 0.4506, 0.25, 0.5993]], "relaxed_in": "r²SCAN", "before_relaxation": {"source": "a calculated one from the Alexandria database", "space_group": "P2_1/m", "cell": {"a": 8.078, "b": 4.676, "c": 9.89, "beta": 105.71}, "sites": [["Ta", "2e", 0.0498, 0.25, 0.4001], ["Ta", "2e", 0.2482, 0.25, 0.0034], ["Ta", "2e", 0.8524, 0.25, 0.7998], ["Nb", "2e", 0.1551, 0.25, 0.698], ["Nb", "2e", 0.3546, 0.25, 0.306], ["Nb", "2e", 0.5481, 0.25, 0.8949], ["Nb", "2e", 0.649, 0.25, 0.1974], ["Nb", "2e", 0.7438, 0.25, 0.4989], ["Nb", "2e", 0.9485, 0.25, 0.1011], ["W", "2e", 0.4508, 0.25, 0.5993]]}}, "notes_on_the_results": {"notes": ["The relaxed crystal is itself among the listed phases, one from Alexandria.", "No lower state came from starting with parallel or opposed spins."]}, "run_times": {"relaxation_and_ground_state": ["The learned potential PET-MAD, first guess at the structure, which DFT may not use (20 atoms): 12 s on 4 vCPUs (AMD EPYC).", "r²SCAN single point (20 atoms, 32 k-points, spin-polarised): 39 s on 4 vCPUs (AMD EPYC).", "r²SCAN single point, 22 runs (20 atoms): from 7 s (96 k-points, light settings) to 57 s (240 k-points) on 16 vCPUs, summing to 8.0 min.", "r²SCAN relaxation, 2 runs (20 atoms, 5 steps): 21 s (120 k-points) and 37 s (240 k-points) on 16 vCPUs (AMD EPYC).", "r²SCAN single point with band energies (20 atoms, 120 k-points, bands at 193 k-points): 35 s on 16 vCPUs (AMD EPYC).", "r²SCAN single point with density of states (20 atoms, 48 k-points, 384-point k-mesh for the density of states): 16 s on 16 vCPUs (AMD EPYC).", "r²SCAN+SOC single point with density of states (20 atoms, 48 k-points, 384-point k-mesh for the density of states): 74 s on 16 vCPUs (Intel Xeon).", "Together these used 3.0 vCPU-hours."]}}